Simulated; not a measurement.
{"material": "amorphous SiO₂/largely crystalline HfO₂ with an oxide layer of 50% Al and 50% Ce, at 10.9×10¹⁴ cations/cm²", "family": "thinner and thicker dipole layers between amorphous silica and largely crystalline hafnia", "design": {"dopant": "Al", "codopant": "Ce", "share": 50, "cations": 12}, "added_cations_1e14_per_cm2": {"Al": 5.44, "Ce": 5.44}, "method": "Learned potentials made this structure. NEP89 quenched the two films, and PET-MAD relaxed them, and then, with every mass set to 25 u, melted the middle of the stack at 5000 K, held it at 3200 K for 4.5 ps, cooled it to 1400 K in 9 ps and then to 100 K, and relaxed it. r²SCAN at 500 eV (PAW, Γ point, dipole correction) then relaxed it for up to 12 steps, towards 0.12 eV/Å. Atoms tagged 0 stayed where the potentials put them, and those tagged 2 moved as one body. The undoped stacks' and crystalline oxides' values were calculated beforehand in the DFT code, with the same PAW files. A threshold shift is the vacuum step of a blank, which is the same stack with a layer of HfO₂, less this stack's. The blank's layer has as many cations as this one. What HSE06 adds to the blank is taken from a blank with eight. No cell was tested for whether bonds still join the silica to the hafnia.", "check_against_measurements": "At this dose the method failed its check. With La, Al and Y, mean shifts from the blank were 0.37 V off, where predicting no shift gives 0.29, though the three came out in the measured order. From the stack with no layer, which wasn't the check's zero, they were 0.20 V off. The measured values were interpolated or scaled from other doses, and the other elements and quantities are unchecked at this one. Measured with Al alone, in other stacks: +40 mV for each 10¹⁴/cm² (Suarez-Segovia et al., IEEE Electron Device Letters), and +0.12 V for 0.56 nm of its oxide (Zheng et al., IEEE Transactions on Electron Devices, 2022). No measured shift was compared for Ce.", "limits": "There is no silicon channel, gate metal or fixed charge, and the layer was put at the interface by hand. The potentials have no explicit long-range electrostatics. PET-MAD's energies favour large dipoles more than r²SCAN's do, so it probably exaggerates differences between layers. The slab's free faces can set its gap. The melt's height is fixed by an assumed volume for each oxide, which the added thickness mostly repeats.", "note": "This is one small glass. Its step scatters from glass to glass by 0.6 to 1.2 V, depending on the layer, so only the mean of many is a prediction. A state's shares are as the DFT code divides it among the atoms, and another division would give other shares.", "zero_of_the_shifts": "The blank only adds HfO₂ to HfO₂, which should shift nothing, yet its vacuum step lies 0.41 ± 0.05 V from that of the stack with no layer, for an unknown cause. So the zero of these shifts is unsure by about that much, and those from the blank were mostly more negative than the measured ones.", "threshold_shift_of_all_cells_V": {"mean": -0.475, "standard_error": 0.065, "cells": 122, "mean_from_the_stack_with_no_layer": -0.058}, "r2SCAN": {"vacuum_step_hafnia_less_silica_eV": -0.482, "slab_gap_eV": 1.011, "highest_filled_state_shares": {"O": 0.92, "Si": 0.0, "Hf": 0.03, "Ce": 0.03, "Al": 0.01}, "lowest_empty_state_shares": {"O": 0.03, "Si": 0.0, "Hf": 0.0, "Ce": 0.96, "Al": 0.0}, "threshold_shift_V": -1.349, "largest_force_left_eV_per_angstrom": 0.103, "dopants": {"Al": {"effective_coordination_number": 4.08, "oxygen_bond_angstrom": 1.789, "share_of_its_oxygens_on_Si": 0.45, "share_of_its_oxygens_on_Hf": 0.4}, "Ce": {"effective_coordination_number": 3.98, "oxygen_bond_angstrom": 2.153, "share_of_its_oxygens_on_Si": 0.36, "share_of_its_oxygens_on_Hf": 0.52}}, "Si_O_Si_bridges": 39, "oxygens_on_one_Si": 18, "O_O_bonds": 0}, "structure_from_the_learned_potentials": {"cell_angstrom": [10.5, 10.5, 30.0], "elements": "O Si O Si O O O Si Si Si Si O O O O O O O Si O O O O O O O O Si Si O O O Si Si Si Si O O O O O Si O Si Si O O Si O O O Si Si Si O O Si O O O O O O O O O O Si Si O O Si O O O Hf Hf O O O O Hf Hf O O Hf O O O Hf Hf O Hf O O O O O O Hf Hf Hf O Hf Hf O O O O O O O O O Hf Hf Hf O O O O Hf Hf O O O Hf O O Hf O Hf Hf O Hf O O O O Hf O O O O O O Ce Ce Ce O O Al O Al Ce O O Ce Al O O O Ce O O O O O Al Al O O O O O Al O", "tags": "000111001000100001110011001000101100001100001110000111111100111110111110122111221122221221111121112222111211111111122221222222111121212122122222111111111111111111111111111111111", "positions_angstrom": [[5.39, 8.342, 5.655], [2.246, 3.444, 5.739], [2.34, 6.485, 7.723], [4.934, 7.816, 13.882], [9.074, 5.396, 10.417], [2.029, 8.341, 15.431], [1.194, 2.421, 5.022], [0.856, 8.887, 6.238], [7.651, 4.872, 9.894], [4.861, 2.137, 6.354], [2.404, 6.354, 6.094], [0.125, 1.775, 7.347], [10.032, 9.382, 9.957], [1.341, 10.381, 5.8], [5.27, 7.155, 7.971], [6.27, 3.005, 6.366], [5.158, 4.375, 8.214], [3.191, 3.829, 9.831], [2.838, 4.748, 11.164], [5.68, 7.36, 12.504], [3.773, 2.955, 5.447], [7.704, 4.504, 8.249], [10.199, 7.579, 12.226], [6.042, 7.257, 14.986], [3.962, 6.274, 5.725], [1.108, 8.76, 7.835], [2.284, 8.244, 9.94], [6.443, 4.4, 7.218], [5.823, 9.786, 6.269], [7.312, 9.922, 5.68], [7.727, 10.364, 10.487], [1.628, 7.661, 5.499], [5.283, 6.803, 11.056], [6.277, 2.784, 11.51], [0.986, 2.712, 8.327], [5.941, 8.342, 8.826], [6.418, 5.698, 6.226], [5.719, 9.681, 7.898], [6.848, 1.558, 12.389], [3.541, 6.962, 13.875], [4.353, 1.982, 7.905], [0.433, 1.247, 5.843], [5.031, 0.62, 5.795], [8.786, 10.09, 6.233], [9.006, 9.844, 14.347], [5.151, 8.248, 10.213], [4.607, 9.395, 14.056], [1.553, 7.498, 8.737], [9.752, 8.802, 5.97], [9.444, 0.815, 5.381], [1.853, 4.984, 5.404], [2.264, 6.827, 14.911], [0.079, 5.261, 9.879], [5.662, 7.211, 16.611], [1.806, 10.041, 13.288], [2.649, 5.714, 15.993], [9.934, 6.917, 13.667], [5.594, 3.763, 12.574], [0.121, 3.906, 8.974], [8.699, 10.322, 7.848], [7.564, 8.284, 8.982], [6.473, 5.925, 10.341], [3.892, 5.994, 11.034], [0.24, 6.633, 9.053], [1.7, 1.608, 9.277], [2.088, 3.343, 7.338], [1.296, 5.222, 10.942], [8.559, 9.587, 9.332], [4.467, 3.185, 9.095], [5.255, 2.364, 10.257], [7.424, 10.042, 13.893], [5.295, 6.881, 6.369], [2.113, 0.473, 18.053], [7.689, 0.551, 24.974], [7.36, 9.301, 23.161], [4.576, 5.759, 20.801], [7.332, 0.562, 19.485], [0.653, 7.399, 21.286], [10.129, 0.556, 24.923], [4.832, 9.307, 22.965], [7.924, 2.764, 15.047], [2.002, 4.145, 19.36], [0.998, 4.051, 23.45], [2.438, 4.049, 24.976], [4.879, 7.555, 24.923], [8.834, 5.801, 24.55], [8.697, 3.903, 20.677], [7.688, 4.051, 24.978], [2.111, 2.3, 23.162], [9.984, 2.274, 20.766], [7.236, 7.56, 19.603], [9.225, 6.125, 16.367], [7.31, 4.236, 19.249], [6.026, 0.625, 21.283], [2.439, 0.55, 24.976], [1.095, 9.415, 19.907], [6.91, 0.959, 16.783], [3.438, 0.891, 20.464], [7.361, 2.302, 23.163], [3.583, 5.8, 24.551], [3.584, 9.299, 24.55], [6.248, 4.052, 23.451], [0.686, 5.708, 19.288], [9.824, 5.772, 20.819], [9.865, 9.277, 20.871], [2.111, 9.301, 23.161], [3.482, 3.848, 20.69], [3.386, 8.759, 18.962], [4.492, 8.288, 16.753], [0.693, 4.077, 21.283], [8.538, 5.981, 19.199], [5.964, 4.093, 21.32], [6.242, 2.349, 19.345], [7.044, 7.547, 17.421], [4.86, 2.33, 20.876], [0.997, 0.551, 23.45], [8.834, 2.301, 24.551], [10.129, 4.056, 24.92], [10.083, 2.308, 22.966], [8.761, 9.113, 19.029], [7.689, 7.55, 24.975], [0.998, 7.551, 23.448], [8.834, 9.3, 24.55], [2.438, 7.549, 24.974], [10.082, 9.31, 22.964], [10.082, 5.81, 22.965], [1.92, 7.442, 19.616], [3.009, 0.036, 11.05], [8.695, 0.518, 20.977], [8.969, 1.957, 16.727], [2.111, 5.799, 23.161], [2.75, 9.252, 17.039], [6.248, 7.551, 23.45], [1.054, 2.305, 19.459], [6.248, 0.55, 23.449], [7.958, 3.833, 17.385], [7.361, 5.8, 23.164], [10.13, 7.556, 24.921], [8.661, 7.591, 21.113], [3.584, 2.3, 24.552], [4.833, 2.306, 22.967], [4.878, 4.055, 24.923], [4.879, 0.552, 24.922], [4.832, 5.809, 22.966], [2.896, 3.988, 12.559], [6.201, 9.381, 19.331], [6.135, 1.291, 14.955], [7.662, 4.954, 15.421], [3.075, 10.455, 9.233], [0.861, 6.38, 14.21], [8.917, 1.717, 18.776], [4.167, 3.291, 13.502], [9.312, 0.019, 15.774], [3.867, 4.572, 16.447], [4.472, 9.3, 20.717], [0.738, 0.709, 21.38], [2.942, 0.559, 15.789], [0.865, 9.288, 11.693], [3.266, 0.084, 14.078], [5.945, 7.491, 21.26], [2.88, 3.376, 17.519], [9.447, 8.267, 14.603], [9.532, 7.939, 17.104], [3.355, 7.428, 21.163], [0.382, 2.27, 16.508], [7.466, 3.484, 10.681], [3.224, 5.83, 19.194], [4.601, 3.551, 15.196], [1.782, 0.614, 19.803], [7.862, 0.172, 12.181], [8.761, 5.804, 13.781], [5.333, 5.602, 16.781], [4.211, 1.513, 13.602], [1.092, 8.054, 17.758], [9.536, 10.41, 12.868], [2.037, 1.806, 16.889], [6.016, 5.8, 19.376]]}, "structure_after_r2SCAN": {"cell_angstrom": [10.5, 10.5, 30.0], "elements": "O Si O Si O O O Si Si Si Si O O O O O O O Si O O O O O O O O Si Si O O O Si Si Si Si O O O O O Si O Si Si O O Si O O O Si Si Si O O Si O O O O O O O O O O Si Si O O Si O O O Hf Hf O O O O Hf Hf O O Hf O O O Hf Hf O Hf O O O O O O Hf Hf Hf O Hf Hf O O O O O O O O O Hf Hf Hf O O O O Hf Hf O O O Hf O O Hf O Hf Hf O Hf O O O O Hf O O O O O O Ce Ce Ce O O Al O Al Ce O O Ce Al O O O Ce O O O O O Al Al O O O O O Al O", "tags": "000111001000100001110011001000101100001100001110000111111100111110111110122111221122221221111121112222111211111111122221222222111121212122122222111111111111111111111111111111111", "positions_angstrom": [[5.39, 8.342, 5.655], [2.246, 3.444, 5.739], [2.34, 6.485, 7.723], [4.604, 7.644, 13.806], [9.043, 5.35, 10.406], [1.645, 8.085, 15.279], [1.194, 2.421, 5.022], [0.856, 8.887, 6.238], [7.613, 4.846, 9.897], [4.861, 2.137, 6.354], [2.404, 6.354, 6.094], [0.125, 1.775, 7.347], [9.973, 9.359, 9.946], [1.341, 10.381, 5.8], [5.27, 7.155, 7.971], [6.27, 3.005, 6.366], [5.158, 4.375, 8.214], [3.113, 3.81, 9.757], [2.787, 4.695, 11.114], [5.478, 7.29, 12.481], [3.773, 2.955, 5.447], [7.704, 4.504, 8.249], [9.775, 7.387, 12.154], [5.642, 6.991, 14.913], [3.962, 6.274, 5.725], [1.108, 8.76, 7.835], [2.259, 8.23, 9.966], [6.443, 4.4, 7.218], [5.823, 9.786, 6.269], [7.312, 9.922, 5.68], [7.615, 10.292, 10.427], [1.628, 7.661, 5.499], [5.211, 6.761, 11.001], [6.211, 2.74, 11.525], [0.986, 2.712, 8.327], [5.941, 8.342, 8.826], [6.418, 5.698, 6.226], [5.719, 9.681, 7.898], [6.716, 1.444, 12.316], [3.19, 6.818, 13.684], [4.353, 1.982, 7.905], [0.433, 1.247, 5.843], [5.031, 0.62, 5.795], [8.786, 10.09, 6.233], [8.667, 9.563, 14.299], [5.128, 8.237, 10.199], [4.305, 9.228, 14.017], [1.553, 7.498, 8.737], [9.752, 8.802, 5.97], [9.444, 0.815, 5.381], [1.853, 4.984, 5.404], [1.915, 6.589, 14.731], [0.049, 5.254, 9.879], [5.246, 6.952, 16.528], [1.504, 9.952, 13.243], [2.323, 5.424, 15.742], [9.525, 6.65, 13.566], [5.541, 3.66, 12.658], [0.121, 3.906, 8.974], [8.699, 10.322, 7.848], [7.562, 8.233, 8.938], [6.44, 5.912, 10.333], [3.834, 5.938, 10.936], [0.235, 6.645, 9.082], [1.698, 1.599, 9.282], [2.088, 3.343, 7.338], [1.253, 5.215, 10.956], [8.514, 9.559, 9.3], [4.428, 3.192, 9.068], [5.163, 2.386, 10.276], [7.106, 9.826, 13.792], [5.295, 6.881, 6.369], [1.65, 0.204, 17.897], [7.191, 0.278, 24.832], [6.863, 9.028, 23.018], [4.107, 5.49, 20.671], [6.828, 0.34, 19.286], [0.183, 7.135, 21.139], [9.632, 0.283, 24.781], [4.334, 9.034, 22.822], [7.485, 2.36, 15.0], [1.525, 3.882, 19.256], [0.5, 3.778, 23.307], [1.94, 3.776, 24.834], [4.381, 7.282, 24.78], [8.336, 5.528, 24.407], [8.233, 3.636, 20.552], [7.191, 3.778, 24.836], [1.613, 2.028, 23.02], [9.509, 1.993, 20.625], [6.783, 7.281, 19.506], [8.753, 5.78, 16.212], [6.847, 3.97, 19.136], [5.546, 0.376, 21.114], [1.941, 0.277, 24.833], [0.648, 9.14, 19.752], [6.589, 0.607, 16.899], [2.972, 0.619, 20.306], [6.863, 2.029, 23.02], [3.085, 5.527, 24.408], [3.086, 9.026, 24.407], [5.75, 3.779, 23.309], [0.216, 5.455, 19.138], [9.36, 5.503, 20.683], [9.415, 9.015, 20.731], [1.613, 9.028, 23.019], [3.007, 3.587, 20.578], [2.935, 8.493, 18.81], [4.085, 8.038, 16.634], [0.229, 3.818, 21.124], [8.081, 5.704, 19.058], [5.496, 3.821, 21.167], [5.745, 2.112, 19.183], [6.635, 7.284, 17.312], [4.376, 2.066, 20.743], [0.5, 0.278, 23.308], [8.337, 2.028, 24.409], [9.632, 3.783, 24.778], [9.586, 2.035, 22.823], [8.398, 8.752, 18.856], [7.191, 7.278, 24.833], [0.501, 7.278, 23.305], [8.336, 9.028, 24.408], [1.94, 7.276, 24.832], [9.585, 9.037, 22.822], [9.584, 5.537, 22.822], [1.472, 7.17, 19.488], [2.956, 0.009, 11.217], [8.215, 0.225, 20.787], [8.605, 1.683, 16.673], [1.613, 5.526, 23.019], [2.326, 8.998, 16.911], [5.75, 7.278, 23.308], [0.604, 2.031, 19.324], [5.75, 0.277, 23.307], [7.508, 3.557, 17.25], [6.863, 5.527, 23.021], [9.632, 7.283, 24.778], [8.188, 7.326, 20.992], [3.086, 2.027, 24.409], [4.335, 2.034, 22.825], [4.381, 3.782, 24.78], [4.382, 0.279, 24.78], [4.334, 5.536, 22.824], [2.861, 3.889, 12.48], [5.793, 9.105, 19.209], [5.822, 0.94, 14.988], [7.215, 4.658, 15.305], [3.046, 10.459, 9.42], [0.501, 6.151, 14.032], [8.502, 1.507, 18.694], [4.057, 3.125, 13.462], [8.928, -0.27, 15.734], [3.493, 4.308, 16.364], [4.02, 9.041, 20.586], [0.256, 0.422, 21.223], [2.637, 0.37, 15.683], [0.637, 8.982, 11.723], [2.999, -0.049, 13.97], [5.462, 7.223, 21.12], [2.477, 3.12, 17.387], [9.031, 7.967, 14.544], [9.094, 7.609, 17.048], [2.885, 7.164, 21.021], [-0.003, 2.023, 16.387], [7.392, 3.471, 10.705], [2.766, 5.549, 19.052], [4.391, 3.318, 15.18], [1.316, 0.343, 19.655], [7.659, 0.024, 12.137], [8.389, 5.5, 13.655], [4.922, 5.355, 16.722], [4.031, 1.343, 13.546], [0.669, 7.77, 17.595], [9.277, 10.141, 12.868], [1.655, 1.562, 16.766], [5.561, 5.536, 19.258]]}, "run_times": ["melt and quench of 2 cells with the learned potential PET-MAD, 64 runs (177 atoms): 2,208 to 4,843 s each on 4 vCPUs (AMD EPYC, Intel Xeon).", "r²SCAN relaxation, 127 runs (177 atoms): 506 to 12,526 s each on 16 vCPUs (AMD EPYC, Intel Xeon).", "HSE06 single point, 4 runs (177 atoms): 598 to 713 s each on 16 vCPUs (AMD EPYC).", "r²SCAN relaxation, with no result as it passed its time limit: 21,604 s on 16 vCPUs (AMD EPYC)."]}